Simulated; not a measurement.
{"step": "C2H5* → C2H4* + H*", "face": "Mo₃Si(110)", "about": "Part of a network of reactions for the thermal atomic layer deposition of Mo3Si on itself. The slab was cut from the crystal at rev-vdW-DF2's lattice (a = 4.891 Å), and is 6.7 Å thick, with its lowest 44% of atoms held and Si outermost. In rev-vdW-DF2 it had the lowest surface energy of 15 endings of 5 low-index faces that aren't polar, each in its smallest cell, at chemical potentials midway between those of the film's equilibria with its two neighbouring solids. In rev-vdW-DF2's tests of this slab with Cl, CO and an adatom, a finer k-mesh than the energies' moved an energy of adsorption by up to 0.008 eV (0.5%), a wider cell (where the site was the same) by 0.005 eV (0.3%), and more held layers by 0.05 eV (3.1%), where the percentages are of those energies' mean size.", "method": "Plane-wave PAW DFT in our DFT code. rev-vdW-DF2 made the structures and vibrations, from starts that learned potentials proposed, and r²SCAN+rVV10, optB88-vdW and RPBE are single points on those structures. optB88-vdW is close kin to rev-vdW-DF2, so their agreement shows little, and RPBE has no dispersion, so it binds large fragments too weakly. A star marks what is adsorbed. Each fragment is alone in its cell on a clean face, where a film that grows is crowded and rough. Energies are electronic, with no zero-point energy unless they say so. The slab is Mo48Si24, with its lowest 32 atoms held, in a cell of 1.35 nm² by 25 Å, with a dipole correction. Its k-mesh is 2×2 shifted for structures and 3×3 shifted for energies, which are extrapolated from a Gaussian smearing of 0.2 eV. Each energy had a search for lower electronic states. rev-vdW-DF2's also tested for a magnet, and the other methods have spin only where it found one. Wavenumbers are with the slab held still, so by the reduced mass the stretch of a bond to one of its atoms is too low, by up to about half where that atom is much the lighter. Reactants and products are each at their lowest found, and apart, from runs that aren't among those timed here. Atoms count as bonded within 1.22 times the sum of their covalent radii plus 0.1 Å, and hollows of different stacking aren't told apart.", "search": "The learned potential PET-MAD began 18 scans and 40 guesses with the bonds half made, and refined the lowest, which it also tried at 24 other places. Another learned potential climbed from 32 copies of the lowest tops. DFT tried 4 of the lowest paths, and a lower one may exist. Moves between sites and conformers are taken to be faster than the step. One calculator jumped between all these structures, which is the likely cause of any warning on its trajectory's energy.", "known_errors": ["Against 15 barriers of small molecules on Ru, Rh, Ir and NiAl, derived from measurements (three are those of functionals that match molecular beams, one of them RPBE), the mean absolute error was 0.41 eV (46% of the mean size) in rev-vdW-DF2, 0.50 (55%) in r²SCAN+rVV10, 0.35 (39%) in optB88-vdW and 0.16 (18%) in RPBE. On average rev-vdW-DF2 put the 7 from the gas 0.56 eV (77%) too low, the 5 splittings on the surface 0.29 eV (31%) too low and the 3 recombinations 0.28 eV (22%) too high. In rev-vdW-DF2, 29 differences between them of over 0.2 eV (0.87 on average) were 58% off, and 86% had the right sign. So rev-vdW-DF2 missed our pass mark (0.2 eV and 25%, with differences under 50% off and 85% right in sign). RPBE met it. Trends between faces are barely tested. No measured case had a halogen, a precursor or a large ligand, or was on Mo or a silicide.", "A random 162 steps were searched again on PET-MAD alone, about three times as hard and from another seed. In rev-vdW-DF2 its top was over 0.1 eV lower (about 14% of a typical barrier) in 24, and that much higher in 11. Only 10 of the lower ones were converged saddles that lead to the products, and those were at most 0.5 eV lower.", "As a test of the program alone, VASP made r²SCAN+rVV10 single points on the same structures for 1099 steps of smaller fragments without spin. Its barriers differed from our DFT code's by a mean 0.004 eV (0.6% of their mean size), and by at most 0.03."], "outcome": "The top is a saddle that was converged on DFT's forces, with a negative curvature along its mode. DFT relaxations from its two sides gave the structures before and after it. Those could stop at 0.05 eV/Å, so either may be a shelf and no true minimum.", "top_above_the_reactants_eV": {"rev-vdW-DF2": 1.15, "r²SCAN+rVV10": 1.23, "optB88-vdW": 1.23, "RPBE": 1.35, "range": "0.20 eV, 16% of their mean size (0.08 eV without RPBE)"}, "reaction_energy_eV": {"rev-vdW-DF2": 0.7, "r²SCAN+rVV10": 0.74, "optB88-vdW": 0.8, "RPBE": 0.97, "range": "0.27 eV, 34% of their mean size (0.10 eV without RPBE)", "signs": "agree"}, "rates": {"about": "By transition-state theory, at kT/h over the highest in free energy of the top and the two sides, with no tunnelling, diffusion or count of equivalent paths. Where two fragments meet, a constant is per site, and is to be multiplied by both coverages. The adsorbate's atoms vibrate harmonically on a rigid slab, with imaginary modes and those under 50 cm⁻¹ raised to that, which understates the entropy of what is loosely bound.", "°C": [200, 300, 400], "forward": {"rev-vdW-DF2_zero_point_change_to_the_top_eV": -0.16, "rev-vdW-DF2_prefactor_over_the_top_at_300_°C_per_s": "8.4e+11", "log10_rate_constant_per_s": {"rev-vdW-DF2": [1.4, 3.3, 4.6], "r²SCAN+rVV10": [0.6, 2.6, 4.0], "optB88-vdW": [0.5, 2.5, 4.0], "RPBE": [-0.7, 1.5, 3.1], "range": [2.1, 1.8, 1.5], "range_without_RPBE": [0.9, 0.8, 0.6]}}, "backward": {"rev-vdW-DF2_zero_point_change_to_the_top_eV": -0.05, "rev-vdW-DF2_prefactor_over_the_top_at_300_°C_per_s": "7.9e+12", "log10_rate_constant_per_s": {"rev-vdW-DF2": [8.6, 9.4, 9.9], "r²SCAN+rVV10": [8.2, 9.1, 9.7], "optB88-vdW": [8.8, 9.6, 10.1], "RPBE": [9.4, 10.0, 10.5], "range": [1.2, 0.9, 0.8], "range_without_RPBE": [0.6, 0.5, 0.4]}}}, "in_rev-vdW-DF2": {"apart": {"C2H5*": "C to 1 Si", "C2H4*": "C to 1 Mo; C to 1 Mo and 1 Si", "H*": "H to 3 Mo"}, "along_the_path": {"before": {"eV_against_the_top_on_the_structures_mesh": -1.14, "parting_C4–H5_Å": 1.11, "bonded": "C to 1 Si"}, "top": {"eV_against_the_top_on_the_structures_mesh": 0.0, "parting_C4–H5_Å": 1.7, "bonded": "C to 1 Si; C to 1 Mo; H to 1 Mo and 1 Si"}, "after": {"eV_against_the_top_on_the_structures_mesh": -0.07, "parting_C4–H5_Å": 2.08, "bonded": "C to 1 Si; C to 1 Mo; H to 1 Mo and 1 Si"}}, "at_the_top": {"bonds_to_the_slab_Å": {"C1–Si(s)": [1.92], "C4–Mo(s)": [2.39], "H5–Si(s)": [1.78], "H5–Mo(s)": [1.8]}, "own_bonds_Å": {"C1–H2": 1.1, "C1–H3": 1.1, "C1–C4": 1.53, "C4–H6": 1.1, "C4–H7": 1.09}, "bader_charge_e": -1.06, "bader_charges_e": {"C1": -0.6, "H2": 0.02, "H3": 0.01, "C4": -0.22, "H5": -0.29, "H6": 0.01, "H7": 0.02}, "work_function_eV": {"clean": 4.7, "with_it": 4.51}, "d_band_centre_of_the_bonded_atoms_when_clean_eV": -0.28, "largest_move_of_a_slab_atom_Å": 0.17, "wavenumbers_cm-1": "586i 119 130 202 383 457 549 646 745 956 977 1068 1134 1194 1368 1387 1596 2909 2935 2980 3039", "structure_Å": "C1 0.00 0.00 1.87; H2 0.66 0.86 2.03; H3 -0.79 0.01 2.64; C4 0.78 -1.32 1.86; H5 2.06 -1.98 0.96; H6 1.66 -1.24 2.51; H7 0.18 -2.16 2.21; Si(s) -0.72 0.21 0.10; Mo(s) 0.99 -1.79 -0.47; Si(s) 3.34 -2.74 -0.02"}}, "run_times": ["a search for a fragment's poses with the learned potential PET-MAD (79 atoms): 259 s on 16 vCPUs (Intel Xeon).", "a search for a step's saddles with the learned potential PET-MAD (79 atoms): 656 s on 16 vCPUs (AMD EPYC).", "rev-vdW-DF2 search for a saddle and its ends in our DFT code, with the learned potential PET-MAD choosing the steps, 2 runs (79 atoms): 1,054 to 1,808 s each on 16 vCPUs (Intel Xeon).", "rev-vdW-DF2 relaxation of a slab in our DFT code (72 atoms): 31 s on 16 vCPUs (AMD EPYC).", "rev-vdW-DF2 single point on a slab in our DFT code, with a search for lower electronic states, 3 runs (72 to 79 atoms): 15 to 575 s each on 16 vCPUs (AMD EPYC, Intel Xeon).", "r²SCAN+rVV10 single point on a slab in our DFT code, with a search for lower electronic states, 2 runs (72 to 79 atoms): 108 to 652 s each on 16 vCPUs (AMD EPYC, Intel Xeon).", "optB88-vdW single point on a slab in our DFT code, with a search for lower electronic states, 2 runs (72 to 79 atoms): 43 to 57 s each on 16 vCPUs (AMD EPYC).", "RPBE single point on a slab in our DFT code, with a search for lower electronic states, 2 runs (72 to 79 atoms): 35 to 129 s each on 16 vCPUs (AMD EPYC, Intel Xeon).", "searches for saddles and their ends with a learned potential, and not DFT (79 atoms): 6 s on one shared H100.", "rev-vdW-DF2 force constants of an adsorbate by finite differences in our DFT code, 2 runs (79 atoms): 322 to 597 s each on 16 vCPUs (AMD EPYC, Intel Xeon)."]}